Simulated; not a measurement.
{"formula": "Ba2YCr2F11", "space_group": "P3_2", "property": "relaxed structure and formation energy", "method": {"name": "r²SCAN+U (U = 1 eV on Cr)", "program": "dft", "known_error": "On oxides and halides with a U in our tests, it missed measured formation enthalpies by 0.03 eV per atom and volumes by 1% on average. Its competing phases and elements may have used any of our builds. Put on one zero, their energies agreed within 0.13 meV per atom in nine of ten, but about one magnetic run in fifty ended in another state."}, "notes": ["The hull is built from a list of measured and predicted phases of these elements, in the same method. Most of those were relaxed by a learned potential and then loosely by DFT, which in a few left the potential's cell as it was.", "The energies of the metals with a U, and of O₂, F₂ and Cl₂, each have a shift that is fitted to measured formation enthalpies.", "In our tests on fluorides of Cr and Co, the method favoured the metal's higher valence by about 0.2 eV per metal atom, which bears on the energy above the hull.", "A label such as Ba1 counts that element's sites, in the structure's order.", "The formation energy is relative to bcc Ba, hcp Y (ferromagnetic in r²SCAN, unlike the real metal; the moments lower that metal by about 40 meV per Y atom), Cr's fitted energy and F₂'s fitted energy.", "In our tests on five chlorides and bromides, the gap in r²SCAN with a U was up to 1.5 eV too narrow. We have tested no fluoride, whose gap may be several eV too narrow.", "r²SCAN+U can choose the wrong magnetic order, or give one to a crystal that really has none."], "caution": "Some of these results are doubtful; see the notes after them.", "values": {"formation_energy_eV_per_atom": -3.682, "energy_above_hull_meV_per_atom": 89, "band_gap_eV": 2.35, "gap_is_direct": true, "least_direct_gap_eV": 2.35, "density_g_per_cm3": 4.79, "volume_Å3_per_atom": 14.66, "magnetic_order": "ferromagnetic", "kind_of_order_is_decided_in_this_method": false, "net_moment_μB_per_formula_unit": 8.0, "dimensions_of_bonding": 3, "is_polar": true, "nearest_neighbours_Å": {"Cr–F": 1.95, "Y–F": 2.14, "Ba–F": 2.64}, "neighbours": {"Ba1": "10 F at 2.64 to 3.07 Å [1 more F at 3.40 Å]", "Ba2": "12 F at 2.64 to 3.31 Å", "Y": "7 F at 2.14 to 2.41 Å", "Cr1": "6 F (5 at 1.96 to 2.21 and 1 at 2.81 Å) [1 more F at 3.26 Å]", "Cr2": "7 F (4 at 1.95 to 2.07 and 3 at 2.48 to 2.73 Å) [1 more F at 3.25 Å]", "F1 and F2": "1 Y at 2.14 to 2.18 Å, 2 Ba at 2.64 to 2.80 Å and 1 Cr at 2.49 to 2.73 Å", "F3": "1 Cr at 1.99 Å, 1 Y at 2.21 Å and 1 Ba at 2.68 Å", "F4 and F8": "1 Cr at 1.96 to 2.07 Å and 3 Ba at 2.79 to 2.95 Å", "F5 and F10": "2 Cr at 1.96 to 2.07 Å (118 to 125° apart) and 2 Ba at 2.95 to 3.07 Å", "F6": "1 Y at 2.16 Å, 2 Cr at 2.21 and 2.48 Å and 1 Ba at 2.69 Å", "F7": "2 Y at 2.35 and 2.41 Å (166° apart), 1 Cr at 2.81 Å and 1 Ba at 3.21 Å", "F9": "1 Y at 2.21 Å and 3 Ba (1 at 2.69, 1 at 2.70 and 1 at 3.31 Å)", "F11": "1 Cr at 1.95 Å and 2 Ba at 2.64 and 2.76 Å"}, "shortest_distances_of_other_pairs_Å": {"Cr–Cr": 3.41, "Ba–Cr": 3.57, "Y–Cr": 3.57, "Ba–Y": 3.97}, "lowest_mixture_of_other_formulas": [{"formula": "BaCrF5", "space_group": "P2_12_12_1", "share_of_atoms": 0.583, "formation_energy_eV_per_atom": -3.615, "structure_is_from": "the Materials Project"}, {"formula": "BaY2F8", "space_group": "C2/m", "share_of_atoms": 0.275, "formation_energy_eV_per_atom": -4.448, "structure_is_from": "the Materials Project"}, {"formula": "Ba4Y3F17", "space_group": "P1", "share_of_atoms": 0.1, "formation_energy_eV_per_atom": -4.39, "structure_is_from": "the Materials Project"}, {"formula": "Cr", "share_of_atoms": 0.042}], "energy_above_that_mixture_meV_per_atom": 89}, "structure": {"cell": {"a": 7.826, "c": 13.27}, "sites": [["Ba", "3a", -0.012, 0.1358, 0], ["Ba", "3a", 0.5055, 0.1896, 0.7978], ["Y", "3a", 0.1995, 0.5611, 0.2356], ["Cr", "3a", 0.0331, 0.3791, 0.7339], ["Cr", "3a", 0.3378, 0.2865, 0.5664], ["F", "3a", -0.0273, 0.3832, 0.1296], ["F", "3a", 0.0385, 0.2785, 0.3124], ["F", "3a", 0.0929, 0.5163, 0.6011], ["F", "3a", 0.0695, 0.1547, 0.5124], ["F", "3a", 0.062, 0.791, 0.0382], ["F", "3a", 0.1211, 0.4689, 0.8916], ["F", "3a", 0.257, 0.6439, 0.4118], ["F", "3a", 0.2905, 0.1655, 0.1423], ["F", "3a", 0.3682, 0.3349, 0.9413], ["F", "3a", 0.4691, 0.371, 0.4293], ["F", "3a", 0.599, 0.3596, 0.6188]], "relaxed_in": "r²SCAN+U (U = 1 eV on Cr)", "before_relaxation": {"source": "a calculated one from the Materials Project", "space_group": "P3_2", "cell": {"a": 7.91, "c": 14.14}, "sites": [["Ba", "3a", 0.001, 0.1522, 0], ["Ba", "3a", 0.5325, 0.2237, 0.8105], ["Y", "3a", 0.183, 0.5193, 0.2609], ["Cr", "3a", 0.0825, 0.437, 0.7536], ["Cr", "3a", 0.3278, 0.3057, 0.588], ["F", "3a", 0.0019, 0.3634, 0.1433], ["F", "3a", 0.0052, 0.2431, 0.3358], ["F", "3a", 0.0364, 0.5833, 0.593], ["F", "3a", 0.0455, 0.1738, 0.5507], ["F", "3a", 0.0711, 0.7449, 0.0582], ["F", "3a", 0.1648, 0.5019, 0.9114], ["F", "3a", 0.287, 0.612, 0.4121], ["F", "3a", 0.298, 0.1284, 0.1242], ["F", "3a", 0.4101, 0.3643, 0.9598], ["F", "3a", 0.435, 0.3568, 0.4522], ["F", "3a", 0.6015, 0.3931, 0.6312]]}}, "notes_on_the_results": {"notes": ["DFT reaches this structure both by itself and after a learned potential has taken the relaxation's first steps. No distortion of lower symmetry was looked for, except any that an order of spins or orbitals brings, so the crystal may be unstable against one.", "The crystal's relaxation moved far from the starting structure.", "Through its 10 F, Ba1 shares faces with 1 Ba and 2 Cr, edges with 5 Ba, 1 Y and 2 Cr, and corners with 1 Ba, 2 Y and 2 Cr. Through its 12 F, Ba2 shares faces with 1 Ba, 1 Y and 2 Cr, edges with 5 Ba, 2 Y and 1 Cr, and corners with 1 Ba and 4 Cr. Through its 7 F, Y shares a face with 1 Ba, edges with 3 Ba and 3 Cr, and corners with 2 Ba, 2 Y and 1 Cr. Through its 6 F, Cr1 shares edges with 3 Ba, 2 Y and 1 Cr, and corners with 4 Ba and 1 Cr (Cr–F–Cr 125°). Through its 7 F, Cr2 shares faces with 4 Ba, edges with 1 Y and 1 Cr, and corners with 2 Ba, 1 Y and 1 Cr.", "No other structure of this formula was found to lie lower.", "The lowest calculated mixture of competing phases rests on the fitted energy of Cr, with which that metal's compounds are usually off by 0.1 eV for each of its atoms, and seldom by over 0.3. Alloys and other metal-rich compounds of Cr are left out in r²SCAN+U, and one of them might lower the mixture.", "The magnetic order is undecided, since the lowest states are too close to rank with confidence.", "Occupations of the d shells' natural orbitals, out of 1 for each spin, with U = 1 eV on Cr: Cr1, majority 0.99 × 2, 0.98, 0.96, 0.18 and minority 0.13, 0.06, 0.05 × 2, 0.04; Cr2, majority 0.99 × 3, 0.96, 0.18 and minority 0.13, 0.06, 0.05 × 2, 0.04.", "The electrons with a U may settle in several states, and this is the lowest that a search found in this cell.", "The band gap is direct, at a point near k = (0.67, −0.33, 0.03). Both edges of the gap belong to the majority spin. The valence bands are as high at M, to within 0.01 eV. Here k is in the reciprocal axes of the conventional cell."]}, "run_times": {"relaxation_and_ground_state": ["The learned potential PET-OMat, first guess at the structure, which DFT may not use (48 atoms): 14 s on 4 vCPUs (Intel Xeon).", "r²SCAN+U single point, 11 runs (spin-polarised): from 58 s (48 atoms, 32 k-points, light settings) to 6.1 min (96 atoms, 9 k-points, light settings) on 4 vCPUs, summing to 29 min.", "r²SCAN+U single point, 2 runs (48 atoms, spin-polarised): 4 s (18 k-points) and 9 s (72 k-points) on one H100 GPU.", "r²SCAN+U single point, 2 runs (96 atoms, 16 k-points, spin-polarised, light settings): 2.8 to 3.3 min each on 16 vCPUs (AMD EPYC).", "r²SCAN+U search for the lowest filling of the orbitals, 3 runs (48 atoms, spin-polarised, light settings): from 62 s to 4.6 min (both of those: 9 k-points) on 4 vCPUs, summing to 7.1 min.", "r²SCAN+U relaxation, 3 runs (48 atoms, spin-polarised): from 45 s (12 k-points, 2 steps) to 9.1 min (18 k-points, 12 steps) on 4 vCPUs (Intel Xeon), summing to 16 min.", "r²SCAN+U single point, 14 runs (spin-polarised): from 20 s (48 atoms, 18 k-points, light settings) to 3.5 min (96 atoms, 36 k-points) on 16 vCPUs, summing to 14 min.", "r²SCAN+U single point with band energies, 2 runs (48 atoms, 72 k-points, spin-polarised): 2.0 min (bands at 30 k-points) and 2.6 min (bands at 38 k-points) on 16 vCPUs.", "Together these used 10 vCPU-hours and 13 s of an H100."]}}